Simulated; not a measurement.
{"formula": "La2MgO2Se2", "space_group": "P-4m2", "property": "Bader charges", "method": {"name": "r²SCAN, with Bader's analysis of the density", "program": "our DFT code", "known_error": "In our tests on over 100 crystals, our DFT code's and VASP's mean charges of an element differed by 0.01 e in the median, and by about 0.3 e at most, in perchlorates, where our DFT code's match a calculation with all the electrons."}, "notes": ["A Bader charge is not an oxidation state: in a salt it's usually smaller, and in an alloy it also counts how the atoms share the space.", "Our own script averages the atoms' charges, and gives any maximum of the density on a bond between two like atoms of a non-metal or metalloid to those atoms.", "The remaining notes are on the crystal's structure and ground state.", "The gap in r²SCAN is typically 20 to 30% too narrow, by our tests."], "values": {"mean_charges_e": {"La": 2.05, "Mg": 1.64, "O": -1.34, "Se": -1.53}, "mean_basin_volumes_Å3": {"La": 19.9, "Mg": 6.9, "O": 13.2, "Se": 39.9}}, "structure": {"cell": {"a": 4.05, "c": 9.328}, "sites": [["La", "2g", 0, 0.5, 0.3675], ["Mg", "1a", 0, 0, 0], ["O", "1c", 0.5, 0.5, 0.5], ["O", "1d", 0, 0, 0.5], ["Se", "2g", 0, 0.5, 0.825]], "relaxed_in": "r²SCAN", "starting_structure": "a calculated one, made by putting other elements into a structure from the Materials Project or the Crystallography Open Database and relaxing it with the learned potential PET-OMat"}, "ground_state": {"method": "r²SCAN", "program": "our DFT code", "energy_above_hull_meV_per_atom": 53, "magnetic_order": "none"}, "run_times": {"this_property": ["Our DFT code, r²SCAN single point with Bader charges (7 atoms, 256 k-points): 14 s on 4 vCPUs (AMD EPYC)."]}}